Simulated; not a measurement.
{"formula": "Na2W4O13", "space_group": "C2/m", "property": "phonon spectrum", "method": {"name": "harmonic phonons by finite displacements in r²SCAN", "program": "Our DFT code for the forces and phonopy 4.13 for the interpolation, with our own scripts for the force constants and sums", "known_error": "In our tests of r²SCAN, 11 of 136 crystals with a measured structure had an imaginary mode, and in 7 crystals whose lowest mode was at 20i to 73i cm⁻¹, VASP's lay within 9 cm⁻¹ of it."}, "notes": ["The force constants are from frozen waves at 6 distinct wavevectors, on a superlattice that is at least 7 Å across.", "The LO–TO splitting is from Born charges and ε∞ found by perturbation theory in our DFT code with r²SCAN.", "The optical frequencies at Γ are without the shift of the longitudinal modes.", "The zone's boundary is listed only where a wave doubles the cell.", "The dispersion's lines are in the reciprocal axes of the conventional cell, and run from Γ up to the wave that doubles the primitive cell. A point with * is interpolated, which is least sure for the lowest branches, and can make a real mode imaginary. At ζ = 0 the longitudinal modes have their shift for that direction. On a superlattice under 10 Å across, a low mode with * can be off by half or more, as one was in our test of HfVGe.", "A negative frequency is an imaginary one.", "Wavevectors q are in the reciprocal axes of the conventional cell.", "The values leave out spin–orbit coupling.", "The remaining notes are on the crystal's structure and ground state.", "The gap in r²SCAN is typically 20 to 30% too narrow, by our tests."], "caution": "Some of these results are doubtful; see the notes after them.", "values": {"has_imaginary_modes": true, "most_imaginary_frequency_cm-1": -138, "most_imaginary_at": "Γ", "highest_frequency_cm-1": 1025, "optical_frequencies_at_gamma_cm-1": [-138, -67, -65, -63, 62, 73, 94, 118, 132, 133, 134, 142, 153, 165, 167, 187, 198, 200, 210, 213, 221, 226, 232, 274, 283, 291, 291, 300, 310, 320, 322, 333, 336, 346, 362, 371, 374, 404, 432, 535, 544, 564, 580, 591, 593, 610, 667, 802, 814, 832, 929, 931, 968, 973], "highest_longitudinal_frequency_at_gamma_cm-1": 984, "frequencies_at_zone_boundary_cm-1": {"q = (1, 0, 0)": [-131, -67, -65, -63, 16, 25, 45, 65, 84, 90, 115, 119, 134, 135, 142, 145, 173, 190, 193, 196, 197, 216, 217, 223, 229, 233, 262, 288, 292, 296, 299, 316, 316, 322, 332, 341, 346, 361, 373, 377, 408, 432, 553, 553, 564, 580, 590, 597, 611, 667, 785, 824, 907, 926, 950, 970, 979], "q = (0, 0, 1/2)": [-92, -78, -66, -64, 40, 47, 75, 79, 83, 106, 106, 124, 125, 130, 142, 152, 162, 162, 171, 191, 194, 215, 216, 234, 252, 258, 273, 282, 290, 291, 305, 307, 316, 333, 335, 349, 354, 362, 382, 385, 414, 430, 532, 548, 557, 587, 593, 607, 648, 775, 788, 794, 853, 947, 954, 967, 974], "q = (1, 0, 1/2)": [-92, -76, -66, -64, 45, 51, 73, 85, 87, 108, 114, 123, 129, 129, 130, 150, 151, 180, 182, 188, 200, 212, 216, 229, 243, 251, 272, 279, 284, 294, 301, 310, 314, 335, 338, 349, 355, 362, 382, 382, 415, 426, 537, 553, 556, 587, 593, 607, 640, 723, 759, 821, 890, 944, 949, 961, 981], "q = (1/2, 1/2, 0)": [49, 53, 74, 87, 87, 98, 100, 107, 121, 129, 129, 144, 155, 158, 165, 166, 174, 176, 183, 198, 202, 227, 245, 253, 263, 267, 290, 297, 331, 332, 333, 335, 366, 390, 391, 401, 403, 416, 432, 450, 470, 471, 524, 532, 536, 568, 570, 667, 692, 857, 864, 897, 898, 993, 994, 1016, 1024], "q = (1/2, 1/2, 1/2)": [54, 58, 59, 86, 93, 100, 108, 118, 122, 127, 149, 152, 157, 160, 167, 168, 174, 179, 179, 196, 206, 214, 235, 240, 254, 269, 285, 313, 329, 336, 336, 345, 349, 387, 391, 404, 405, 407, 448, 454, 454, 475, 516, 536, 552, 563, 567, 664, 696, 855, 863, 898, 900, 987, 1008, 1009, 1024]}, "dispersion_cm-1": {"(ζ, 0, 0)": {"ζ = 0": [-138, -67, -65, -63, 0, 0, 0, 62, 74, 96, 118, 132, 134, 142, 142, 153, 165, 167, 196, 200, 210, 210, 213, 226, 232, 235, 274, 283, 291, 292, 300, 312, 320, 322, 333, 340, 346, 362, 374, 377, 407, 432, 535, 564, 568, 580, 591, 595, 610, 667, 806, 814, 897, 931, 950, 968, 981], "ζ = 1/2*": [-134, -67, -65, -63, 8, 16, 30, 63, 80, 92, 117, 126, 134, 141, 142, 146, 166, 181, 196, 198, 203, 213, 215, 228, 228, 235, 268, 286, 292, 295, 299, 314, 318, 322, 333, 340, 346, 362, 373, 377, 408, 432, 541, 564, 564, 580, 590, 596, 610, 667, 792, 822, 902, 929, 950, 969, 980], "ζ = 1": [-131, -67, -65, -63, 16, 25, 45, 65, 84, 90, 115, 119, 134, 135, 142, 145, 173, 190, 193, 196, 197, 216, 217, 223, 229, 233, 262, 288, 292, 296, 299, 316, 316, 322, 332, 341, 346, 361, 373, 377, 408, 432, 553, 553, 564, 580, 590, 597, 611, 667, 785, 824, 907, 926, 950, 970, 979]}, "(0, ζ, 0)": {"ζ = 0": [-67, -65, -65, 0, 0, 0, 62, 73, 94, 118, 132, 132, 133, 134, 153, 165, 167, 187, 198, 200, 209, 213, 221, 226, 232, 274, 282, 291, 291, 300, 310, 320, 322, 333, 336, 346, 362, 371, 374, 399, 404, 432, 535, 544, 564, 581, 591, 593, 667, 801, 814, 832, 929, 931, 937, 968, 973], "ζ = 1/2*": [49, 59, 67, 84, 88, 99, 103, 107, 123, 126, 129, 144, 155, 158, 165, 168, 171, 179, 182, 198, 202, 227, 245, 253, 263, 267, 290, 297, 331, 332, 333, 335, 365, 389, 391, 400, 403, 416, 432, 450, 470, 471, 524, 532, 537, 568, 570, 666, 692, 857, 863, 897, 898, 993, 995, 1016, 1024], "ζ = 1": [-131, -67, -65, -63, 16, 25, 45, 65, 84, 90, 115, 119, 134, 135, 142, 145, 173, 190, 193, 196, 197, 216, 217, 223, 229, 233, 262, 288, 292, 296, 299, 316, 316, 322, 332, 341, 346, 361, 373, 377, 408, 432, 553, 553, 564, 580, 590, 597, 611, 667, 785, 824, 907, 926, 950, 970, 979]}, "(0, 0, ζ)": {"ζ = 0": [-138, -67, -65, -63, 0, 0, 0, 62, 79, 101, 118, 132, 134, 142, 144, 153, 167, 178, 188, 200, 210, 213, 220, 226, 232, 257, 274, 283, 291, 292, 300, 320, 322, 333, 335, 346, 362, 368, 374, 379, 407, 432, 535, 546, 564, 580, 591, 610, 667, 743, 802, 814, 845, 931, 965, 968, 974], "ζ = 1/4*": [-121, -70, -65, -64, 18, 33, 44, 69, 73, 108, 116, 130, 141, 141, 142, 150, 165, 168, 174, 189, 205, 211, 215, 233, 249, 254, 277, 279, 288, 299, 300, 314, 317, 333, 335, 351, 353, 365, 380, 382, 410, 431, 533, 547, 560, 584, 591, 609, 656, 758, 796, 804, 849, 938, 962, 966, 976], "ζ = 1/2": [-92, -78, -66, -64, 40, 47, 75, 79, 83, 106, 106, 124, 125, 130, 142, 152, 162, 162, 171, 191, 194, 215, 216, 234, 252, 258, 273, 282, 290, 291, 305, 307, 316, 333, 335, 349, 354, 362, 382, 385, 414, 430, 532, 548, 557, 587, 593, 607, 648, 775, 788, 794, 853, 947, 954, 967, 974]}}, "density_of_states": {"bin_width_cm-1": 100, "percent_of_modes": [10, 24, 17, 14, 8, 9, 4, 1, 5, 6, 2], "percent_imaginary": 1.0}, "mean_frequency_cm-1": null, "zero_point_energy_meV_per_atom": null, "vibrational_entropy_J_per_K_mol_atoms": null, "isochoric_heat_capacity_J_per_K_mol_atoms": null}, "structure": {"cell": {"a": 16.527, "b": 3.776, "c": 8.414, "beta": 96.15}, "sites": [["Na", "4i", 0.2877, 0, 0.8072], ["W", "4i", 0.0877, 0, 0.8704], ["W", "4i", 0.0984, 0, 0.4759], ["O", "2a", 0, 0, 0], ["O", "4i", -0.0011, 0, 0.6551], ["O", "4i", 0.1526, 0, 0.6937], ["O", "4i", 0.1722, 0, 0.0132], ["O", "4i", 0.1749, 0, 0.3499], ["O", "4i", 0.4057, 0, 0.5028], ["O", "4i", 0.4234, 0, 0.1442]], "relaxed_in": "r²SCAN", "starting_structure": "a calculated one from the Materials Project"}, "ground_state": {"method": "r²SCAN", "program": "our DFT code", "energy_above_hull_meV_per_atom": 6, "magnetic_order": "none"}, "notes_on_the_results": {"notes": ["There are imaginary modes at 4 of the 6 wavevectors that were calculated. The lowest calculated mode is 138i cm⁻¹ at Γ. It has 73% of its kinetic energy on O and 25% on W, and moves the atoms mostly along b. O moves furthest. So the crystal would distort at 0 K, unless zero-point motion prevents it. Heat can make such a structure stable, which harmonic phonons can't show.", "The sums over the modes don't count as values, since they need every mode to be real. With every imaginary mode, which is 1.0% of all, taken as a real one of the same size, the sums over the zone give a mean frequency of 370 cm⁻¹, a zero-point energy of 68.8 meV per atom, and at 298 K an entropy of 21.6 and a heat capacity of 18.8 J/(K·mol of atoms). The lowest gap in the spectrum runs from 475 to 516 cm⁻¹.", "The remaining notes are on the crystal's structure and ground state.", "The crystal lies 6 meV per atom above another structure of this formula, one from the Materials Project in space group P-1."]}, "run_times": {"this_property": ["Our DFT code, r²SCAN single point, 161 runs: from 11 s (19 atoms, 112 k-points) to 39 s (38 atoms, 56 k-points) on 16 vCPUs (AMD EPYC), summing to 66 min.", "Our DFT code, r²SCAN DFPT permittivity and Born charges with their ground state (19 atoms, 80 k-points, further k-points of its own for the field's response): 22 s on 16 vCPUs (AMD EPYC).", "phonopy, phonon spectrum and thermal properties from given force constants (19 atoms): 9 s on 4 vCPUs (AMD EPYC).", "phonopy, phonon density of states from given force constants (19 atoms): 4 s on 4 vCPUs (AMD EPYC).", "phonopy, phonon dispersion from given force constants (19 atoms): 2 s on 4 vCPUs (AMD EPYC).", "Together these used 18 vCPU-hours."]}}